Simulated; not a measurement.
{"formula": "CuScAs2O7", "space_group": "C2", "property": "second-order optical susceptibility", "method": {"name": "r²SCAN perturbation theory to third order, for the electrons at low frequency with the ions held", "program": "The DFT code, with our own scripts for the figures over directions", "known_error": "In our tests on CdTe, ZnGeP₂, GaAs and ZnO, whose gaps in r²SCAN are under 1.5 eV, the largest entries were 1.2, 1.2, 1.35 and 3.2 times those measured with infrared light (ZnO's by Zu et al., arXiv:2304.14532), and a smaller entry was far rougher."}, "notes": ["The response has local fields but no excitons, and keeps r²SCAN's own gap, which is about 0.6 eV on its k-mesh, though a mesh can miss the band edges.", "d is half of χ⁽²⁾, in Voigt's notation with x along a, y along b and z normal to both. Symmetry, and Kleinman's at low frequency, gives the entries that aren't listed, and all change sign in the inverted crystal.", "A powder's d is Kurtz and Perry's root mean square over orientations, which ignores phase matching. The largest d is a size, without its sign.", "Miller's ratio is the powder's d over the cube of the mean linear susceptibility.", "Copper's filled 3d levels lie too high in r²SCAN, which often makes the gap far too narrow, so the electrons' response may be several times too large.", "The remaining notes are on the crystal's structure and ground state.", "r²SCAN binds monovalent Cu in oxides too weakly against divalent Cu and the metal, by about 0.1 eV for each Cu atom in our test against measurement. So it makes Cu₂O unstable against CuO and Cu, though the real one is stable.", "r²SCAN puts Cu's and Ag's filled d levels too high, so such a compound's gap is typically 0.8 to 1.5 eV too narrow, and can close."], "structure": {"cell": {"a": 6.86, "b": 8.476, "c": 4.922, "beta": 103.93}, "sites": [["Cu", "2a", 0, 0, 0], ["Sc", "2a", 0, 0.6251, 0], ["As", "4c", 0.2104, 0.2865, 0.4104], ["O", "2b", 0, 0.2044, 0.5], ["O", "4c", 0.1155, 0.8075, 0.2853], ["O", "4c", 0.1559, 0.4624, 0.2656], ["O", "4c", 0.246, 0.1485, 0.1795]], "relaxed_in": "r²SCAN", "starting_structure": "a calculated one from the Open Quantum Materials Database"}, "values": {"powder_d_pm_per_V": 18.9, "largest_d_with_pump_and_harmonic_polarised_alike_pm_per_V": 34.1, "light_polarised_for_that_d": "at θ = 36° from z and φ = 77° from x", "d_pm_per_V": {"d23": 28.6, "d14": 5.31, "d16": -2.54, "d22": 0.21}, "refractive_indices_for_light_polarised": {"at θ = 60° from z and φ = 180° from x": 1.925, "along b": 2.059, "at θ = 30° from z and φ = 0° from x": 2.162}, "miller_ratio_pm_per_V": 0.573}, "ground_state": {"method": "r²SCAN", "program": "dft", "energy_above_hull_meV_per_atom": 60, "magnetic_order": "none"}, "run_times": {"this_property": ["r²SCAN DFPT Raman tensors and χ⁽²⁾ with their ground state (11 atoms, 5×5×5 k-mesh, 576-point k-mesh for the density and further k-points of its own for the field's response): 12 min on 16 vCPUs (Intel Xeon)."]}}